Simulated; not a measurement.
{"material": "amorphous SiO₂/largely crystalline HfO₂ with an oxide layer of 75% Ta and 25% Ce", "family": "dipole layers between amorphous silica and largely crystalline hafnia", "design": {"dopant": "Ce", "codopant": "Ta", "share": 75}, "added_cations_1e14_per_cm2": {"Ce": 1.81, "Ta": 5.44}, "method": "Learned potentials made this structure. NEP89 quenched the two films, and PET-MAD relaxed them, and then, with every mass set to 25 u, melted the middle of the stack at 5000 K, held it at 3200 K for 4.5 ps, cooled it to 1400 K in 9 ps and then to 100 K, and relaxed it. r²SCAN at 500 eV (PAW, Γ point, dipole correction) then relaxed it for up to 12 steps, towards 0.12 eV/Å. Atoms tagged 0 stayed where the potentials put them, and those tagged 2 moved as one body. The undoped stacks' and crystalline oxides' values were calculated beforehand in the DFT code, with the same PAW files. A threshold shift is the vacuum step of a blank, which is the same stack with a layer of HfO₂, less this stack's.", "check_against_measurements": "This method missed its check: for six elements, differences between mean shifts were 0.32 V off, where 0.25 was allowed and predicting no change gives 0.44. That supports a large change's direction, and not its size. The other quantities are unchecked. No measured shift was compared for Ce.", "limits": "There is no silicon channel, gate metal or fixed charge, and the layer was put at the interface by hand. The potentials have no explicit long-range electrostatics. PET-MAD's energies favour large dipoles more than r²SCAN's do, so it probably exaggerates differences between layers. The slab's free faces can set its gap. The melt's height is fixed by an assumed volume for each oxide, which the added thickness mostly repeats.", "note": "This is one small glass. Its step scatters from glass to glass by 0.6 to 1.2 V, depending on the layer, so only the mean of many is a prediction. A state's shares are as the DFT code divides it among the atoms, and another division would give other shares.", "zero_of_the_shifts": "The blank only adds HfO₂ to HfO₂, which should shift nothing, yet its vacuum step lies 0.26 ± 0.05 V from that of the stack with no layer, for an unknown cause. So the zero of these shifts is unsure by about that much, and those from the blank were mostly more negative than the measured ones.", "threshold_shift_of_all_cells_V": {"mean": -0.377, "standard_error": 0.063, "cells": 125, "mean_from_the_stack_with_no_layer": -0.113}, "r2SCAN": {"vacuum_step_hafnia_less_silica_eV": -1.383, "slab_gap_eV": 1.572, "highest_filled_state_shares": {"O": 0.94, "Si": 0.04, "Hf": 0.0, "Ta": 0.0, "Ce": 0.02}, "lowest_empty_state_shares": {"O": 0.04, "Si": 0.0, "Hf": 0.0, "Ta": 0.0, "Ce": 0.96}, "threshold_shift_V": 0.376, "largest_force_left_eV_per_angstrom": 0.245, "dopants": {"Ce": {"effective_coordination_number": 3.75, "oxygen_bond_angstrom": 2.129, "share_of_its_oxygens_on_Si": 0.75, "share_of_its_oxygens_on_Hf": 0.12}, "Ta": {"effective_coordination_number": 5.06, "oxygen_bond_angstrom": 1.94, "share_of_its_oxygens_on_Si": 0.36, "share_of_its_oxygens_on_Hf": 0.57}}, "Si_O_Si_bridges": 39, "oxygens_on_one_Si": 18, "O_O_bonds": 0}, "structure_from_the_learned_potentials": {"cell_angstrom": [10.5, 10.5, 30.0], "elements": "O Si O Si O O O O O O Si O Si O O O O Si O Si O O O Si O O Si O O O O Si Si Si O O Si O Si O O O O O O O Si Si Si O Si O Si Si O Si O O O O Si O Si Si O O O O O O Si O O Hf O O Hf Hf Hf Hf O Hf O O Hf O Hf Hf Hf Hf O Hf O O O Hf O O Hf Hf O O O O O O O O O O O Hf Hf O O O O O Hf O Hf Hf O Hf Hf O O O Hf O O O O O O O Hf O O O O O O O O Ta O O Ce O O Ta Ta O O O O Ta O O Ta O O Ta O O O O O O Ce", "tags": "011100111010010010100100011001100000111000110001110100000111101111111011211212222112122221111221122112222122121211212221211211122221121111121211111111111111111111111111111", "positions_angstrom": [[3.092, 1.121, 7.817], [3.21, 9.62, 10.59], [5.386, 6.304, 9.869], [5.614, 7.819, 10.441], [2.183, 6.984, 6.026], [3.866, 6.94, 8.066], [1.187, 1.636, 10.092], [9.863, 8.647, 9.439], [6.095, 0.968, 12.348], [9.058, 6.115, 8.735], [7.463, 0.164, 12.716], [5.565, 9.463, 7.658], [1.804, 0.98, 8.782], [10.397, 6.455, 10.855], [3.583, 2.873, 6.003], [0.832, 9.074, 6.664], [8.732, 1.809, 10.466], [8.568, 6.41, 7.224], [2.094, 9.934, 9.46], [7.041, 9.083, 8.22], [3.903, 4.361, 8.3], [9.994, 4.826, 12.796], [1.005, 6.893, 8.337], [4.42, 4.039, 6.786], [9.868, 6.897, 6.335], [5.738, 7.968, 12.041], [9.65, 1.505, 14.429], [9.535, 0.22, 5.656], [8.294, 2.97, 8.285], [3.862, 1.716, 13.572], [4.314, 8.661, 9.995], [8.001, 0.454, 6.189], [0.483, 0.132, 6.391], [3.167, 1.306, 6.212], [6.786, 10.088, 5.451], [8.024, 4.979, 6.602], [3.952, 4.382, 11.739], [7.323, 6.717, 13.668], [4.851, 7.594, 16.28], [7.524, 7.674, 7.466], [7.779, 2.079, 6.01], [0.487, 0.898, 7.838], [6.861, 8.602, 9.737], [8.23, 4.42, 10.949], [7.997, 10.326, 7.718], [5.934, 3.531, 6.992], [3.774, 6.914, 6.422], [8.844, 3.238, 9.81], [4.604, 1.528, 12.11], [8.167, 9.969, 11.46], [7.532, 3.424, 6.934], [5.15, 5.132, 12.516], [3.947, 5.738, 9.173], [5.308, 9.598, 6.061], [4.627, 8.132, 5.71], [0.841, 7.464, 6.813], [4.285, 0.281, 5.644], [9.111, 2.803, 15.294], [8.522, 1.294, 13.27], [3.8, 0.48, 11.191], [9.823, 4.978, 11.181], [4.343, 5.45, 5.958], [10.227, 7.098, 9.365], [6.333, 8.002, 13.56], [10.332, 3.945, 10.024], [2.696, 3.987, 12.697], [4.593, 2.935, 11.284], [3.211, 5.262, 10.547], [9.664, 0.106, 15.214], [1.712, 0.873, 5.579], [0.259, 5.539, 14.09], [7.026, 1.196, 16.272], [3.561, 3.177, 22.542], [6.39, 8.177, 19.012], [2.661, 4.924, 20.832], [8.762, 8.423, 24.497], [9.178, 9.784, 16.911], [10.058, 3.172, 24.125], [2.147, 8.424, 23.024], [4.81, 3.172, 24.127], [6.282, 10.172, 22.735], [8.813, 10.055, 20.444], [4.146, 0.362, 16.224], [8.811, 6.671, 22.539], [1.012, 1.464, 18.656], [8.761, 1.425, 24.497], [10.058, 6.672, 24.125], [10.06, 10.171, 24.126], [7.395, 1.422, 23.021], [0.91, 8.444, 19.237], [5.872, 3.291, 16.972], [1.078, 4.756, 19.163], [5.053, 4.017, 19.343], [8.81, 10.171, 22.54], [3.512, 8.425, 24.5], [3.695, 2.998, 20.349], [0.081, 10.454, 19.637], [3.512, 4.929, 24.501], [2.146, 4.925, 23.025], [3.572, 6.803, 20.366], [7.7, 3.494, 18.703], [0.703, 4.922, 24.547], [3.512, 1.426, 24.5], [8.762, 4.924, 24.498], [1.033, 6.674, 22.736], [4.816, 8.71, 20.147], [8.812, 3.173, 22.539], [5.955, 8.422, 24.545], [8.017, 1.416, 20.854], [6.284, 3.172, 22.736], [5.185, 6.019, 16.714], [4.81, 10.172, 24.126], [5.136, 2.053, 15.578], [10.472, 2.916, 19.568], [5.954, 1.422, 24.548], [6.24, 3.106, 14.226], [1.033, 3.173, 22.738], [1.033, 10.174, 22.737], [7.396, 4.922, 23.022], [10.492, 4.885, 17.512], [2.145, 1.424, 23.026], [8.884, 6.632, 20.405], [10.067, 8.316, 20.753], [7.395, 8.423, 23.022], [3.621, 10.312, 20.425], [7.634, 4.983, 20.96], [2.349, 3.128, 18.818], [3.561, 10.174, 22.542], [4.809, 6.672, 24.125], [6.282, 6.672, 22.735], [3.562, 6.675, 22.541], [5.207, 6.45, 19.259], [2.532, 10.1, 18.675], [0.704, 8.423, 24.549], [9.353, 1.444, 17.67], [2.259, 1.397, 20.84], [8.719, 3.315, 20.423], [1.986, 9.64, 14.749], [10.178, 5.108, 20.562], [0.704, 1.422, 24.549], [7.957, 9.603, 18.659], [5.954, 4.921, 24.547], [4.804, 1.328, 20.225], [2.078, 6.673, 19.022], [3.382, 3.075, 15.668], [2.252, 2.962, 14.217], [9.671, 5.97, 15.158], [0.113, 9.673, 12.522], [9.937, 0.063, 10.498], [2.349, 8.467, 20.868], [8.63, 7.938, 16.479], [1.415, 8.707, 13.266], [8.034, 2.618, 16.904], [7.579, 6.378, 18.603], [9.97, 7.06, 18.638], [1.022, 6.894, 13.595], [3.347, 8.151, 16.602], [2.568, 9.999, 16.594], [7.041, 9.468, 13.771], [0.548, 9.177, 17.312], [6.096, 4.932, 18.072], [5.825, 8.52, 17.186], [1.567, 1.142, 16.775], [9.113, 6.153, 16.986], [0.675, 1.894, 13.925], [2.632, 8.766, 11.872], [7.523, 8.333, 20.857], [1.256, 4.483, 14.765], [5.159, 7.819, 14.683], [7.766, 4.807, 16.621], [7.085, 4.658, 13.328]]}, "structure_after_r2SCAN": {"cell_angstrom": [10.5, 10.5, 30.0], "elements": "O Si O Si O O O O O O Si O Si O O O O Si O Si O O O Si O O Si O O O O Si Si Si O O Si O Si O O O O O O O Si Si Si O Si O Si Si O Si O O O O Si O Si Si O O O O O O Si O O Hf O O Hf Hf Hf Hf O Hf O O Hf O Hf Hf Hf Hf O Hf O O O Hf O O Hf Hf O O O O O O O O O O O Hf Hf O O O O O Hf O Hf Hf O Hf Hf O O O Hf O O O O O O O Hf O O O O O O O O Ta O O Ce O O Ta Ta O O O O Ta O O Ta O O Ta O O O O O O Ce", "tags": "011100111010010010100100011001100000111000110001110100000111101111111011211212222112122221111221122112222122121211212221211211122221121111121211111111111111111111111111111", "positions_angstrom": [[3.092, 1.121, 7.817], [3.184, 9.613, 10.566], [5.385, 6.28, 9.863], [5.587, 7.809, 10.416], [2.183, 6.984, 6.026], [3.866, 6.94, 8.066], [1.199, 1.643, 10.096], [9.847, 8.658, 9.434], [6.051, 1.012, 12.355], [9.058, 6.115, 8.735], [7.391, 0.142, 12.692], [5.565, 9.463, 7.658], [1.804, 0.98, 8.782], [10.374, 6.462, 10.844], [3.583, 2.873, 6.003], [0.832, 9.074, 6.664], [8.679, 1.839, 10.498], [8.568, 6.41, 7.224], [2.08, 9.93, 9.427], [7.041, 9.083, 8.22], [3.903, 4.361, 8.3], [9.875, 4.836, 12.77], [1.005, 6.893, 8.337], [4.42, 4.039, 6.786], [9.868, 6.897, 6.335], [5.682, 7.948, 12.012], [9.556, 1.406, 14.481], [9.535, 0.22, 5.656], [8.294, 2.97, 8.285], [3.773, 1.706, 13.54], [4.279, 8.639, 9.977], [8.001, 0.454, 6.189], [0.483, 0.132, 6.391], [3.167, 1.306, 6.212], [6.786, 10.088, 5.451], [8.024, 4.979, 6.602], [3.841, 4.393, 11.733], [7.27, 6.702, 13.632], [4.813, 7.522, 16.217], [7.524, 7.674, 7.466], [7.779, 2.079, 6.01], [0.487, 0.898, 7.838], [6.838, 8.586, 9.728], [8.169, 4.461, 10.88], [7.997, 10.326, 7.718], [5.934, 3.531, 6.992], [3.774, 6.914, 6.422], [8.809, 3.25, 9.81], [4.551, 1.539, 12.091], [8.085, 9.987, 11.406], [7.532, 3.424, 6.934], [5.002, 5.178, 12.528], [3.947, 5.738, 9.173], [5.308, 9.598, 6.061], [4.627, 8.132, 5.71], [0.841, 7.464, 6.813], [4.285, 0.281, 5.644], [8.986, 2.719, 15.292], [8.486, 1.205, 13.275], [3.792, 0.477, 11.151], [9.762, 4.998, 11.155], [4.343, 5.45, 5.958], [10.219, 7.114, 9.355], [6.277, 7.982, 13.522], [10.303, 3.935, 10.044], [2.567, 3.97, 12.644], [4.538, 2.963, 11.294], [3.158, 5.285, 10.521], [9.585, 0.032, 15.307], [1.712, 0.873, 5.579], [0.148, 5.53, 14.061], [6.718, 1.207, 16.024], [3.557, 3.049, 22.495], [6.374, 8.082, 18.932], [2.62, 4.799, 20.811], [8.758, 8.296, 24.45], [9.362, 9.772, 17.097], [10.055, 3.044, 24.078], [2.143, 8.297, 22.977], [4.807, 3.045, 24.079], [6.278, 10.045, 22.687], [8.773, 9.907, 20.385], [3.962, 0.34, 16.238], [8.807, 6.544, 22.492], [1.213, 1.326, 18.832], [8.758, 1.298, 24.449], [10.054, 6.544, 24.077], [10.056, 10.044, 24.078], [7.392, 1.295, 22.974], [0.932, 8.274, 19.193], [5.653, 3.264, 16.967], [1.044, 4.616, 19.073], [5.091, 3.975, 19.441], [8.807, 10.044, 22.492], [3.509, 8.298, 24.453], [3.748, 2.922, 20.326], [-0.128, 10.26, 19.185], [3.508, 4.801, 24.454], [2.142, 4.798, 22.978], [3.55, 6.647, 20.327], [7.6, 3.471, 18.634], [0.699, 4.795, 24.5], [3.508, 1.298, 24.452], [8.758, 4.796, 24.45], [1.03, 6.547, 22.689], [4.845, 8.564, 20.155], [8.808, 3.045, 22.491], [5.951, 8.294, 24.498], [8.02, 1.289, 20.805], [6.28, 3.044, 22.689], [5.149, 5.955, 16.613], [4.806, 10.044, 24.079], [4.915, 2.007, 15.516], [10.429, 2.728, 19.422], [5.95, 1.294, 24.5], [6.046, 3.202, 14.245], [1.029, 3.045, 22.69], [1.029, 10.047, 22.69], [7.393, 4.795, 22.974], [10.444, 4.891, 17.466], [2.142, 1.296, 22.978], [8.87, 6.516, 20.383], [10.092, 8.259, 20.739], [7.392, 8.295, 22.974], [3.68, 10.145, 20.4], [7.633, 4.864, 20.914], [2.411, 3.047, 18.79], [3.557, 10.046, 22.494], [4.806, 6.544, 24.078], [6.278, 6.544, 22.687], [3.558, 6.548, 22.494], [5.122, 6.368, 19.124], [2.538, 9.932, 18.706], [0.7, 8.295, 24.502], [8.856, 1.311, 17.616], [2.222, 1.228, 20.78], [8.668, 3.183, 20.308], [1.942, 9.607, 14.69], [10.145, 4.943, 20.461], [0.7, 1.294, 24.502], [7.866, 9.497, 18.648], [5.95, 4.794, 24.5], [4.782, 1.217, 20.18], [2.061, 6.51, 18.982], [3.123, 2.992, 15.67], [2.096, 2.932, 14.162], [9.552, 5.968, 15.116], [-0.002, 9.573, 12.515], [9.894, 0.092, 10.525], [2.36, 8.314, 20.83], [8.642, 7.956, 16.574], [1.341, 8.654, 13.226], [7.77, 2.542, 16.793], [7.532, 6.304, 18.585], [9.909, 7.001, 18.649], [0.978, 6.838, 13.573], [3.299, 8.036, 16.547], [2.455, 9.815, 16.556], [6.967, 9.446, 13.723], [0.702, 8.821, 17.193], [6.029, 4.877, 18.016], [5.759, 8.451, 17.14], [1.326, 0.894, 16.928], [9.035, 6.138, 16.955], [0.567, 1.798, 13.939], [2.547, 8.782, 11.826], [7.52, 8.202, 20.818], [1.109, 4.44, 14.724], [5.097, 7.79, 14.628], [7.653, 4.797, 16.573], [6.945, 4.655, 13.27]]}, "run_times": ["melt and quench of 2 cells with the learned potential PET-MAD, 64 runs (171 atoms): 2,213 to 5,624 s each on 4 vCPUs (AMD EPYC, Intel Xeon).", "r²SCAN relaxation, 128 runs (171 atoms): 453 to 12,162 s each on 16 vCPUs (AMD EPYC, Intel Xeon).", "HSE06 single point, 4 runs (171 atoms): 829 to 1,451 s each on 16 vCPUs (Intel Xeon)."]}